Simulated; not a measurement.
{"formula": "K2Cr2SnO6", "space_group": "C2/m", "property": "effective masses", "method": {"name": "r²SCAN+U without spin–orbit coupling or phonons, as the bare bands' conductivity masses, averaged over each edge's carriers at 300 K", "program": "The DFT code and BoltzTraP2 26.3.1"}, "notes": ["A carrier's mass is the harmonic mean over directions.", "The distance to the next band is the least at one k-point, among the states within 0.1 eV of the edge.", "The moments are held in their order, which a real crystal may have lost at 300 K. Another order, even of nearly the same energy, can halve or double a heavy mass.", "These masses can depend strongly on the U, and with the same U two codes differed by a quarter in one of our tests. Real carriers in such a crystal may hop as small polarons, which are left out.", "The remaining notes are on the crystal's structure and ground state.", "In our tests on oxides, the gap in r²SCAN with a U missed measured ones by 0.5 eV on average, and was about as often too wide as too narrow.", "r²SCAN+U can choose the wrong magnetic order, or give one to a crystal that really has none."], "caution": "Some of these results are doubtful; see the notes after them.", "structure": {"cell": {"a": 5.294, "b": 9.175, "c": 6.451, "beta": 106.56}, "sites": [["K", "4g", 0, 0.1694, 0], ["Cr", "4h", 0, 0.3344, 0.5], ["Sn", "2c", 0, 0, 0.5], ["O", "4i", 0.2804, 0, 0.3316], ["O", "8j", 0.227, 0.1718, 0.6663]], "relaxed_in": "r²SCAN+U (U = 1 eV on Cr)", "starting_structure": "a guess, made by putting other elements into another crystal's structure, and relaxing or resizing it with learned potentials"}, "values": {"electron_mass_mₑ": 2.5, "electron_masses_by_direction_mₑ": {"at 17° from a": 1.8, "along b": 2.3, "at 17° from the normal to the ab plane": 4.8}, "electron_density_of_states_mass_mₑ": 2.7, "effective_density_of_conduction_states_at_300_K_per_cm3": 1.1e+20, "distance_to_the_next_conduction_band_of_its_spin_eV": 0.0, "hole_mass_mₑ": 13, "hole_masses_by_direction_mₑ": {"at 3° from a": 7.0, "along b": 19, "at 3° from the normal to the ab plane": 27}, "hole_density_of_states_mass_mₑ": 15, "effective_density_of_valence_states_at_300_K_per_cm3": 1.5e+21, "distance_to_the_next_valence_band_of_its_spin_eV": 0.0}, "ground_state": {"method": "r²SCAN+U", "program": "dft", "energy_above_hull_meV_per_atom": 0, "magnetic_order": "antiferromagnetic"}, "notes_on_the_results": {"notes": ["The magnetic cell is twice as large as the crystal's primitive cell. That folds the bands, so the next band can be the same one, brought from another wavevector."], "on_the_method": {"known_error": "We have no test on magnets or on bands as narrow as its holes', whose masses depend strongly on the functional and the U, and whose real carriers often hop as small polarons."}}, "run_times": {"this_property": ["r²SCAN+U single point with band energies, 6 runs (22 atoms, 120 k-points, spin-polarised): from 24 s (bands at 49 k-points) to 3.4 min (bands at 320 k-points) on 16 vCPUs (Intel Xeon), summing to 8.4 min.", "BoltzTraP2, band interpolation and Boltzmann transport (22 atoms, 20 bands, 623 irreducible k-points): 33 s on 4 vCPUs (Intel Xeon).", "Together these used 2.3 vCPU-hours."]}}